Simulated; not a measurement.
{"formula": "KTi5Se8", "space_group": "C2/m", "property": "surface energy and work function", "of": {"face": "(4 0 -1)", "terminations": ["half a plane of Se, with Ti at 0.57 Å beneath it as cut", "half a plane of Se, with Se at 0.11 Å and Se at 0.35 Å beneath it as cut"]}, "method": {"name": "r²SCAN on a slab", "program": "dft", "known_error": "In our r²SCAN tests on four faces of Fe and Ni, work functions were 0.25 to 1.0 eV too low, and Fe's mean surface energy matched measurement; other magnets' are untested."}, "notes": ["The slab was started in the crystal's magnetic order, and no other was tried at the face.", "The surface stress is rough: in our test on one face of a metal, it went from 0.8 to 1.9 N/m with the mesh and the thickness.", "The moments are sizes, for each element's outermost atoms, however deep those lie. Each is within a sphere whose radius is about 0.4 of its atom's shortest bond, so a change in that bond at the face changes the value by that alone.", "The cut leaves half of one plane on each side, and a face that ends in a whole plane can have very different values.", "The cut breaks 8.2 K–Se (3.57 to 3.63 Å) and 7.4 Ti–Se (2.51 to 2.71 Å) bonds per nm², for the two new faces together.", "The slab's two sides differ, so its energy and stress are their means, and any pair of numbers is in the order of the terminations.", "The slab is bare and stoichiometric. A learned potential (PET-OMat) chose its cut and starting positions, from which r²SCAN relaxed it, with its middle held. A reconstruction may have been missed, and no other thickness was tried.", "The remaining notes are on the crystal's structure and ground state.", "Without a U, r²SCAN can turn an insulating sulfide or selenide with moments into a metal, as r²SCAN did GaV₄S₈ in our tests, though most such metals had no gap in HSE06 either.", "r²SCAN can give a metal moments that are too large, or that the real one lacks, and can choose the wrong order."], "caution": "The crystal's structure or ground state is in some doubt; see the notes after the results.", "values": {"mean_surface_energy_J_per_m2": 0.48, "work_function_eV": [4.4, 4.5], "mean_tensile_surface_stress_averaged_over_directions_N_per_m": 0.6, "outer_atoms_move_out_from_slab_middle_A": [{"Se": 0.14}, {"Se": 0.03}], "moment_within_spheres_of_topmost_atoms_μB": [{"Ti": {"least": 0.24, "greatest": 1.19}}, {"Ti": 0.23}], "their_moment_within_spheres_in_the_crystal_μB": [{"Ti": 0.67}, {"Ti": 0.57}]}, "structure": {"cell": {"a": 18.976, "b": 3.656, "c": 9.149, "beta": 104.54}, "sites": [["K", "2a", 0, 0, 0], ["Ti", "2d", 0, 0.5, 0.5], ["Ti", "4i", 0.1545, 0, 0.491], ["Ti", "4i", 0.2088, 0, 0.8522], ["Se", "4i", 0.0737, 0, 0.6704], ["Se", "4i", 0.26, 0, 0.339], ["Se", "4i", 0.3388, 0, 0.0036], ["Se", "4i", 0.4135, 0, 0.6815]], "relaxed_in": "r²SCAN", "starting_structure": "a calculated one from the Materials Project", "slab": {"atoms": 84, "thickness_A": 13.7, "surface_cell": {"a": 3.66, "b": 36.75, "gamma": 90.0}}}, "ground_state": {"method": "r²SCAN", "program": "dft", "energy_above_hull_meV_per_atom": 0, "magnetic_order": "antiferromagnetic", "kind_of_order_is_decided_in_this_method": false}, "notes_on_the_results": {"notes": ["Another cut of this face gives 0.41 J/m², as the mean of its two sides.", "The remaining notes are on the crystal's structure and ground state.", "The magnetic order is undecided, since the lowest states are too close to rank with confidence."]}, "run_times": {"this_property": ["The learned potential PET-OMat, first guess at the structure, which DFT may not use (28 atoms): 10 s on 4 vCPUs (AMD EPYC).", "The learned potential PET-OMat, screening and relaxations of candidate slabs, 3 runs (at most 96 atoms): from 55 s (1 face) to 3.6 min (10 faces) on 16 vCPUs (AMD EPYC), summing to 6.7 min.", "r²SCAN relaxation in a fixed cell, 4 runs (spin-polarised, cell with vacuum): from 3.9 min (56 atoms, 20 k-points, 6 steps) to 24 min (84 atoms, 10 k-points, 8 steps) on 16 vCPUs, summing to 46 min.", "r²SCAN single point, 7 runs (spin-polarised): from 2.2 min (56 atoms, 45 k-points, cell with vacuum) to 19 min (84 atoms, 30 k-points, cell with vacuum) on 16 vCPUs, summing to 60 min.", "Together these used 30 vCPU-hours.", "These runs were for 4 cuts of its faces together."]}}